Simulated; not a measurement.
{"formula": "CaIn2P2", "space_group": "P6_3/mmc", "property": "orbital make-up of the electronic states", "method": {"name": "r²SCAN, with Löwdin's projections of the states", "program": "our DFT code", "known_error": "In our tests on 61 crystals, our DFT code and VASP agreed within 0.05 eV on a centre and 1 point on a share nine times in ten, but another choice of orbitals often changes a share by 10 to 60% of itself, and typically moves a centre by 0.1 eV, or by 0.3 for an early metal's d and 0.7 for a metal's p."}, "notes": ["Our DFT code projects the states on free atoms' orbitals, made orthogonal by Löwdin's method, and our own script averages over energy, so counts and shares are approximate.", "A shell's centre is the mean energy of the middle 80% of its filled states, over all its element's atoms, and its marks are the means around their 10% and 90% points. Its count includes its share of the bonds, so a formally empty shell has one too.", "Energies are from the valence-band top, and states are counted down to −17 eV. A shell may have gaps between its marks, so its centre is a mean and needn't be a level. Weight in a distant band can pull a mark far out, and the centre too.", "The shares of the highest filled and the lowest empty state are means over any states that are degenerate with them. Those within 0.3 eV can differ, since a flatter band nearby can outweigh that state.", "The rest of the states lies in shells that aren't named, such as most elements' outer s, or in no orbital, as between the atoms. Most metals' empty p shells aren't projected on, so their neighbours' counts and shares take in part of that weight.", "The empty d shell of Ca is projected on for the shares, and not for the counts.", "The d shell of Ca is wide enough to take in part of the neighbours' states, so its weight in the filled states can be too high.", "These states are calculated without spin–orbit coupling, which would split In 5p."], "values": {"filled_shells": {"In 5s": {"electrons_per_atom": 1.1, "centre_eV": -6.32, "lower_mark_eV": -11.1, "upper_mark_eV": -2.9}, "In 5p": {"electrons_per_atom": 1.8, "centre_eV": null, "lower_mark_eV": null, "upper_mark_eV": -1.7}, "P 3p": {"electrons_per_atom": 4.2, "centre_eV": -3.07, "lower_mark_eV": -5.9, "upper_mark_eV": -1.6}}, "shares_within_0.3_eV_of_the_valence_band_top_percent": {"P 3p": 69, "In 5p": 18, "In 5s": 6, "Ca 3d": 3, "the rest": 4}, "shares_within_0.3_eV_of_the_conduction_band_bottom_percent": {"In 5s": 41, "P 3p": 13, "Ca 3d": 12, "In 5p": 8, "the rest": 25}, "shares_of_the_highest_filled_state_percent": {"P 3p": 73, "In 5p": 21, "In 5s": 3, "the rest": 3}, "shares_of_the_lowest_empty_state_percent": {"In 5s": 53, "P 3p": 11, "Ca 3d": 7, "the rest": 29}}, "structure": {"cell": {"a": 4.049, "c": 17.479}, "sites": [["Ca", "2a", 0, 0, 0], ["In", "4f", "1/3", "2/3", 0.1701], ["P", "4f", "1/3", "2/3", 0.6027]], "relaxed_in": "r²SCAN", "starting_structure": "a measured one from the Crystallography Open Database"}, "ground_state": {"method": "r²SCAN", "program": "our DFT code", "energy_above_hull_meV_per_atom": 0, "magnetic_order": "none"}, "notes_on_the_results": {"notes": ["Part of In 5p lies far down, among the s bands, which pull its lower mark down to −10.9 eV, and can pull its centre too, which comes out at −4.48 eV, so neither is given as a value.", "The remaining notes are on the crystal's structure and ground state.", "At its size, the gap in r²SCAN is typically 20 to 40% too narrow, by our tests, and can be under half the real one."]}, "run_times": {"this_property": ["Our DFT code, r²SCAN single point with density of states, 2 runs (10 atoms, 192 k-points, 1,024-point k-mesh for the density of states): 6 to 10 s each on 16 vCPUs (AMD EPYC).", "Of these, the runs added for the analysis of the shells used 96 vCPU-seconds.", "Of these, the runs added for the analysis of the band edges used 2.7 vCPU-minutes."]}}